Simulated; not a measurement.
{"formula": "ZnGa2O4", "space_group": "Fd-3m", "property": "the band gap as a Kohn–Sham gap plus an explicit derivative discontinuity", "method": {"name": "the GLLB-SC potential, starting from the crystal as relaxed in r²SCAN", "program": "GPAW 26.7.0", "run_in": "GLLB-SC", "in_general": "Kuisma and colleagues' potential (2010) models exact exchange, and jumps when an electron is added. It runs self-consistently on the ground state's structure, in any antiferromagnetic order, without spin–orbit coupling. Against measured gaps (Tran and Blaha's list, 2017), at measured cells, ours err by 0.35 eV without bias for 29 common s–p semiconductors. They average 0.8 eV too high for 19 wide-gap insulators, and 0.9 too low for four copper(I) compounds. GPAW gives the levels and the discontinuity, and our own scripts find the band edges. Any check in JDFTx uses pseudopotentials from an atomic solver of our own, since it can't read GPAW's files."}, "values": {"band_gap_in_GLLB-SC_in_eV": 4.76, "excess_of_the_least_direct_gap_over_the_band_gap_in_GLLB-SC_in_eV": 0.11}, "structure": {"origin_choice": 2, "cell": {"a": 8.328}, "sites": [["Zn", "8a", 0.125, 0.125, 0.125], ["Ga", "16d", 0.5, 0.5, 0.5], ["O", "32e", 0.2616, 0.2616, 0.2616]], "relaxed_in": "r²SCAN", "starting_structure": "a calculated one from the Materials Project"}, "notes_on_the_results": {"notes": ["Band gap in GLLB-SC, by GPAW, on the structure that r²SCAN gave: 4.76 eV, indirect, from a point near k = (0.53, 0.53, 0) to Γ. The least direct gap is 4.87 eV, at Γ. Here k is in the reciprocal axes of the conventional cell.", "The Kohn–Sham levels lie 3.44 eV apart, and the derivative discontinuity raises the empty ones by 1.32 eV.", "Band gap in r²SCAN itself, by our DFT code in the ground state: 3.24 eV, indirect, from a point near k = (0.56, 0.56, 0) to Γ."]}, "run_times": {"this_calculation": ["GPAW, GLLB-SC ground state and band-edge search (14 atoms, 4×4×4 k-mesh): 65 s on 16 vCPUs (Intel Xeon)."]}}